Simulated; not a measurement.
{"formula": "Mn2(SO3)(OH)2", "space_group": "Pnma", "property": "magnetic ground state among collinear orders", "method": {"name": "r²SCAN+U (U = 1.7 eV on Mn)", "program": "dft", "known_error": "On oxides and halides with a U in our tests, it told rightly whether a magnet has a net moment or is an antiferromagnet in 158 of 184, missed measured ordered moments by 0.3 μB on average, and gave an order to 10 of 11 that really have none. Its competing phases and elements may have used any of our builds. Put on one zero, their energies agreed within 0.13 meV per atom in nine of ten, but about one magnetic run in fifty ended in another state."}, "notes": ["The moments are spins alone, and a site's is that within a sphere whose radius is about 0.4 of its atom's shortest bond.", "In our tests on oxides of divalent Mn or Ni, the gap in r²SCAN with a U was mostly too narrow, by up to 1.8 eV."], "caution": "Some of these results are doubtful; see the notes after them.", "values": {"magnetic_order": "antiferromagnetic", "kind_of_order_is_decided_in_this_method": true, "net_moment_μB_per_formula_unit": 0.0, "site_moments_μB": {"Mn": [4.24, -4.24]}, "list_of_orders": [{"order": "the ground state's order (spins opposed in none of the Mn–Mn pairs at 3.29 Å, all at 3.69 Å and all at 3.97 Å)", "energy_meV_per_magnetic_atom": -15.3}, {"order": "spins opposed in none of the Mn–Mn pairs at 3.29 Å, all at 3.69 Å and none at 3.97 Å", "energy_meV_per_magnetic_atom": -13.1}, {"order": "spins opposed in 1/4 of the Mn–Mn pairs at 3.29 Å, 3/4 at 3.69 Å and 3/4 at 3.97 Å", "energy_meV_per_magnetic_atom": -11.2}, {"order": "spins opposed in half of the Mn–Mn pairs at 3.29 Å, half at 3.69 Å and half at 3.97 Å", "energy_meV_per_magnetic_atom": -11.1}, {"order": "spins opposed in all of the Mn–Mn pairs at 3.29 Å, none at 3.69 Å and all at 3.97 Å", "energy_meV_per_magnetic_atom": -9.5}, {"order": "parallel spins", "energy_meV_per_magnetic_atom": 0}]}, "structure": {"cell": {"a": 7.38, "b": 10.351, "c": 5.729}, "sites": [["Mn", "8d", 0.0972, 0.0583, 0.2362], ["H", "8d", 0.1741, 0.6484, 1.0164], ["S", "4c", 0.3389, 0.25, 0.8933], ["O", "4c", 0.1868, 0.25, 0.079], ["O", "8d", 0.044, 0.6319, 0.4485], ["O", "8d", 0.1609, 0.5652, 0.9418]], "relaxed_in": "r²SCAN+U (U = 1.7 eV on Mn)", "starting_structure": "a measured one from the Crystallography Open Database"}, "ground_state": {"method": "r²SCAN+U", "program": "dft", "energy_above_hull_meV_per_atom": 52}, "notes_on_the_results": {"notes": ["By their coarse meshes of k-points, the list's energies can be several meV off.", "Spins are parallel out to 3.56 Å, and opposed in all of the Mn–Mn pairs at 3.69 Å and in all at 3.84 Å.", "This is the lowest state found from 34 collinear starts. The list's distances and energies, per Mn, are from rougher runs with fewer k-points, on the structure relaxed from parallel spins. With the full k-points, and relaxed only where that promised a gain, this state lies 15.3 meV per Mn below parallel spins. Relaxing this order promised next to no gain, so its structure is the one to which the parallel start relaxed. The list leaves out further states, from −10.1 up."]}}